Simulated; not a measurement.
{"formula": "Cs3Al2Sb3", "space_group": "P2_1/m", "property": "point defect", "of": {"defect": "Sb vacancy", "site": ["Sb", "2e", 0.6812, 0.25, 0.2682]}, "method": {"name": "r²SCAN+rVV10 supercell at one k-point, searched from several starting structures in PBEsol, corrected for its size, and set against HSE06's band edges", "program": "VASP 6.6.1, with our DFT code for the band edges and the permittivity, and pydefect 0.10.1 for the correction", "known_error": "Seven anion vacancies' levels were 0.6 eV from measured ones on average; formation energies were 0.5 eV off for Schottky and Frenkel pairs, nearly all in halides, and a like calculation of neutral oxygen vacancies was 0.8 eV off."}, "notes": ["Charges from +3 to +1 were calculated, in a supercell of 48 atoms whose images lie 10.7 Å apart. There, at one mean-value k-point, away from Γ, VASP relaxed nine defect structures with PBEsol, and then, with r²SCAN+rVV10, the best at each charge that the defect held. A relaxation stops, often at its first step in the second functional, once it is predicted to gain under 4 meV more in the first or 8 meV in the second, and that gain is counted. One that runs out of steps may have up to 50 meV left. The size correction (after Kumagai and Oba) uses a static permittivity of 9.7 to 15.3 by axis. Of three sites it is on the one that is lowest at a charge of +3, by 0.16 and 0.77 eV in PBEsol. Its other charges were started only there, and on another site its levels may differ.", "The remaining notes are on the crystal's structure and ground state.", "Without spin–orbit coupling, a narrow gap in r²SCAN+rVV10 of a compound of Sb, Te, Hg or Tl can be too wide as well as too narrow."], "caution": "Some of these results are doubtful; see the notes after them.", "values": {"host_band_gap_eV": 1.26, "stable_charges": [1, 0], "further_charges_may_be_stable": true, "transition_levels": [{"charges": "+1/0", "above_valence_band_eV": null, "below_conduction_band_eV": null}], "formation_energy_with_fermi_level_at_valence_band_top_eV": {"+3": 0.53, "+2": 0.55, "+1": 0.34, "0": null}, "formation_energy_with_fermi_level_in_mid_gap_eV": 0.97, "growth_for_these_energies": {"favours_the_defect": "most", "chemical_potentials_from_elements_at_0_K_eV": {"Sb": -0.95}, "in_equilibrium_with": ["elemental Al", "solid Cs₆AlSb₃"]}, "opposite_growth": {"chemical_potentials_from_elements_at_0_K_eV": {"Sb": -0.11}, "in_equilibrium_with": ["solid CsSb from the Materials Project", "solid CsAlSb₄ (structure by analogy)"], "adds_to_formation_energy_eV": 0.83}}, "structure": {"cell": {"a": 8.562, "b": 6.374, "c": 11.609, "beta": 109.52}, "sites": [["Cs", "2e", 0.0352, 0.25, 0.1455], ["Cs", "2e", 0.3499, 0.25, 0.9416], ["Cs", "2e", 0.9632, 0.25, 0.5973], ["Al", "4f", 0.4886, 0.4992, 0.3476], ["Sb", "2e", 0.3171, 0.25, 0.4629], ["Sb", "2e", 0.6812, 0.25, 0.2682], ["Sb", "2e", 0.718, 0.25, 0.8219]], "relaxed_in": "r²SCAN+rVV10", "starting_structure": "a guess, made by putting other elements into another crystal's structure, and relaxing or resizing it with learned potentials"}, "ground_state": {"method": "r²SCAN+rVV10", "program": "our DFT code", "energy_above_hull_meV_per_atom": 0, "magnetic_order": "none"}, "notes_on_the_results": {"notes": ["Aligned by the mean electrostatic potential, HSE06's valence-band top lies 0.21 eV below r²SCAN+rVV10's, and its conduction-band bottom 0.07 eV above r²SCAN+rVV10's, whose gap is 0.98 eV with the supercell's settings. These values leave out spin–orbit coupling, which narrows the ground state's gap by 0.02 eV. Unless it is said below, a deep level stays put while those edges move, so its depth changes by that edge's shift.", "The level (+1/0) isn't settled: at a charge of 0, its electron might trap itself in so polar a crystal, and no distortion that would trap it was calculated. It isn't known whether the defect can turn negative.", "At a charge of +1, its 2 nearest Al (at first 2.67 Å away) move by under 0.05 Å on average.", "At a charge of +3 it or the atoms near it can rearrange, but the best such structure that was found misses being stable by 0.19 eV where it comes nearest: its 2 nearest Al (at first 2.67 Å away) move about 0.6 Å outwards.", "Not every starting structure settled in the search for a distortion that traps an electron at a charge of +3, so a lower state at a charge of +2 may have been missed.", "These further numbers aren't settled. With a calculated band mass of 0.53 free-electron masses, a hydrogen-like model would bind the electron at a charge of 0 by roughly 0.049 eV.", "These numbers aren't settled, and are only for information. With the Fermi level at the valence-band top, the formation energy came out at 1.55 eV or less at a charge of 0. A bound isn't a run's energy, but that of the next charge with a weakly bound carrier added.", "At a charge of +2, where it isn't stable, the last carriers may be the band's own, which only so small a cell holds near the defect."]}, "run_times": {"this_property": ["Our DFT code, r²SCAN single point (16 atoms, 18 k-points): 5 s on 4 vCPUs (AMD EPYC).", "Our DFT code, r²SCAN single point (16 atoms, 72 k-points): 6 s on 16 vCPUs (AMD EPYC).", "Our DFT code, r²SCAN single point with band energies, 2 runs (16 atoms, 18 k-points): 6 s (bands at 27 k-points) and 8 s (bands at 56 k-points) on 16 vCPUs (AMD EPYC).", "Our DFT code, r²SCAN single point with band energies (16 atoms, 36 k-points, bands at 4 k-points): 10 s on 4 vCPUs (AMD EPYC).", "Our DFT code, HSE06 single point with band energies (16 atoms, 24 k-points, bands at 4 k-points): 1.8 min on 32 vCPUs (AMD EPYC).", "Our DFT code, r²SCAN DFPT Γ-point phonons, permittivity and Born charges with their ground state (16 atoms, 36 k-points, further k-points of its own for the field's response): 71 s on 16 vCPUs (AMD EPYC).", "pydefect, finite-size charge corrections, 12 runs: 2 s each on 4 vCPUs (Intel Xeon), summing to 24 s.", "Its runs, timed or not, include those on the perfect crystal, and any on an element, but not those behind its hull of competing phases."]}}